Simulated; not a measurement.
{"formula": "Ba2AgAu", "space_group": "Amm2", "property": "relaxed structure and formation energy", "method": {"name": "r²SCAN", "program": "dft", "known_error": "On alloys and other crystals with few anions or none in our tests, it missed measured formation enthalpies by 0.05 eV per atom and volumes by 1.5% on average. Its competing phases and elements may have used any of our builds. Put on one zero, their energies agreed within 0.13 meV per atom in nine of ten, but about one magnetic run in fifty ended in another state."}, "notes": ["A learned potential took the relaxation's first steps, and DFT finished it. No distortion of lower symmetry was looked for, except any that an order of spins or orbitals brings, so the crystal may be unstable against one.", "The values with spin–orbit coupling rest on a further run, with no atom moved. All the others leave it out.", "The hull is built from a list of measured and predicted phases of these elements, in the same method. Most of those were relaxed by a learned potential and then loosely by DFT, which in a few left the potential's cell as it was.", "In our tests the cohesive energies of 22 transition metals missed by 0.4 eV per atom on average, and a compound carries its elements' errors in proportion.", "The states at the Fermi level are averaged over about 0.1 eV.", "A label such as Ba1 counts that element's sites, in the structure's order.", "The formation energy is relative to bcc Ba, fcc Ag and fcc Au."], "structure": {"cell": {"a": 4.925, "b": 4.6, "c": 12.328}, "sites": [["Ba", "2a", 0, 0, 0], ["Ba", "2b", 0.5, 0, 0.2737], ["Ag", "2a", 0, 0, 0.7056], ["Au", "2b", 0.5, 0, 0.5641]], "relaxed_in": "r²SCAN", "before_relaxation": {"source": "a calculated one from the Open Quantum Materials Database", "space_group": "Amm2", "cell": {"a": 5.02, "b": 4.543, "c": 12.357}, "sites": [["Ba", "2a", 0, 0, 0], ["Ba", "2b", 0.5, 0, 0.2747], ["Ag", "2a", 0, 0, 0.7106], ["Au", "2b", 0.5, 0, 0.5613]]}}, "values": {"formation_energy_eV_per_atom": -0.524, "energy_above_hull_meV_per_atom": 6, "cohesive_energy_eV_per_atom": 3.12, "band_gap_eV": 0.0, "states_at_fermi_level_per_eV_per_atom": 0.73, "unenhanced_sommerfeld_coefficient_mJ_per_K2_per_mol_of_atoms": 1.71, "density_g_per_cm3": 6.89, "volume_Å3_per_atom": 34.91, "magnetic_order": "none", "formation_energy_with_spin_orbit_eV_per_atom": -0.521, "band_gap_with_spin_orbit_eV": 0.0, "states_at_fermi_level_with_spin_orbit_per_eV_per_atom": 0.74, "dimensions_of_bonding": 3, "is_polar": true, "nearest_neighbours_Å": {"Ag–Au": 3.02, "Ba–Ag": 3.42, "Ba–Au": 3.46}, "neighbours": {"Ba1": "3 Ag (2 at 3.42 and 1 at 3.63 Å), 4 Au at 3.46 Å and 6 Ba (2 at 4.18 and 4 at 4.37 Å)", "Ba2": "3 Au (2 at 3.46 and 1 at 3.58 Å), 4 Ag at 3.47 Å and 6 Ba (2 at 4.18 and 4 at 4.37 Å)", "Ag": "2 Au at 3.02 Å (109° apart) and 7 Ba (2 at 3.42, 4 at 3.47 and 1 at 3.63 Å)", "Au": "2 Ag at 3.02 Å (109° apart) and 7 Ba (6 at 3.46 and 1 at 3.58 Å)"}, "lowest_mixture_of_other_formulas": [{"formula": "Ba4Ag3Au", "space_group": "Pm", "share_of_atoms": 0.5, "formation_energy_eV_per_atom": -0.398, "structure_is_from": "OQMD"}, {"formula": "Ba4AgAu3", "space_group": "Pm", "share_of_atoms": 0.5, "formation_energy_eV_per_atom": -0.66, "structure_is_from": "OQMD"}], "energy_above_that_mixture_meV_per_atom": 5}, "notes_on_the_results": {"notes": ["The crystal lies 6 meV per atom above another structure of this formula, one from OQMD in space group Pmc2_1. That structure has a formation energy of −0.529 eV per atom and 34.6 Å³ per atom, and is listed with 8 atoms in its primitive cell. On its own mesh of k-points, that structure's gap is zero in r²SCAN.", "No lower state came from starting with parallel or opposed spins."]}, "run_times": {"relaxation_and_ground_state": ["The learned potential PET-MAD, first guess at the structure, which DFT may not use (4 atoms): 15 s on 4 vCPUs (AMD EPYC).", "r²SCAN single point, 11 runs: from 12 s (4 atoms, 288 k-points, light settings) to 62 s (8 atoms, 120 k-points, spin-polarised, light settings) on 4 vCPUs (Intel Xeon), summing to 4.9 min.", "r²SCAN single point (8 atoms, 144 k-points, spin-polarised, light settings): 24 s on 16 vCPUs (Intel Xeon).", "r²SCAN relaxation (4 atoms, 270 k-points, 4 steps): 23 s on 4 vCPUs (Intel Xeon).", "r²SCAN relaxation (4 atoms, 1,512 k-points, 4 steps): 24 s on 16 vCPUs (Intel Xeon).", "r²SCAN single point with band energies (4 atoms, 320 k-points, bands at 284 k-points): 25 s on 4 vCPUs (Intel Xeon).", "r²SCAN single point with density of states (4 atoms, 1,296 k-points): 20 s on 16 vCPUs (Intel Xeon).", "r²SCAN+SOC single point with density of states (4 atoms, 1,296 k-points): 26 s on 16 vCPUs (AMD EPYC).", "Together these used 49 vCPU-minutes."]}}